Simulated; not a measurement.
{"formula": "NiBO3", "space_group": "R-3c", "property": "a calculation that gave no result", "of": {"calculation": "magnetocrystalline anisotropy", "settings": {"functional": "r2SCAN", "self-consistent": false}}, "method": {"name": "magnetocrystalline anisotropy, for the crystal as relaxed in r²SCAN+U (U = 2.4 eV on Ni)", "program": "dft"}, "notes": ["The remaining notes are on the crystal's structure and ground state.", "r²SCAN+U can choose the wrong magnetic order, or give one to a crystal that really has none."], "caution": "The crystal's structure or ground state is in some doubt; see the notes after the results.", "structure": {"cell": {"a": 4.531, "c": 14.175}, "sites": [["Ni", "6b", 0, 0, 0], ["B", "6a", 0, 0, 0.25], ["O", "18e", 0.3028, 0, 0.25]], "relaxed_in": "r²SCAN+U (U = 2.4 eV on Ni)", "starting_structure": "a calculated one from the Open Quantum Materials Database"}, "ground_state": {"method": "r²SCAN+U", "program": "dft", "energy_above_hull_meV_per_atom": 80, "magnetic_order": "ferromagnetic"}, "notes_on_the_results": {"notes": ["The anisotropy is not settled, since the spins' response to spin–orbit coupling could not be solved.", "The remaining notes are on the crystal's structure and ground state.", "The crystal comes out as a metal with its U, which suits insulators: a U favours moments, and an order of charges or orbitals that would open a gap can be missed."]}, "run_times": {"this_calculation": ["r²SCAN single point with force-theorem magnetic anisotropy, stopped by an error (10 atoms, 448 k-points, spin-polarised): 18 s on 16 vCPUs (AMD EPYC)."]}}